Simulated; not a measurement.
{"material": "amorphous Ca₀.₉Mg₀.₁O₁ on 4H-SiC", "family": "amorphous insulators on GaN and silicon carbide", "design": {"channel": "4H-SiC", "host": "Ca", "guest": "Mg", "share": 0.1, "nitrogen": 0}, "what": "one periodic stack of amorphous Ca₀.₉Mg₀.₁O₁ and 4H-SiC(0001), with two interfaces", "formula": "Ca48Mg5C120H24O65Si120", "method": "Quenched from the melt with the learned potential PET-MAD, and partly relaxed in r²SCAN with the channel's inner planes held. The barriers use this stack's line-up, HSE06 edges for the channel, and dielectric-dependent PBE0 edges for the vibrating glass. The channel is two mirrored halves, whose backs are capped with hydrogen and face each other across a gap.", "check_against_measurements": {"summary": "Barriers for holes were compared with 18 photoemission values from three groups, mostly of simple oxides on GaN. A change of insulator within one group's values was 0.63 eV off, against 1.03 eV for predicting no change, but among the metal oxides alone it was hardly better than predicting no change. Barriers for electrons failed the same check (1.6 eV off, no better than no change), and oxynitrides, the interface's own dipole and the other properties are unchecked.", "properties": {"barrier for holes": {"bar": "missed, with an error in a change of 0.63 eV, where 0.5 was allowed and predicting no change gives 1.03", "least_change_taken_as_resolved": "0.65 eV"}}, "failed": {"barrier for electrons": "an error in a change of 1.63 eV, against a bar of 0.50 and 1.60 for predicting no change"}}, "known_limit": "Against 12 measured cases on GaN and SiC, ten of this method's conduction edges were within about 0.8 eV, as often high as low. MgO's was about 3 eV too low, and that of an oxide of Al and Ti 1.5 eV too high. So a change in the barrier for electrons between insulators was no better than predicting none.", "caveats": ["By our own rule, a cell is partly crystallised if its cations' strongest Bragg peak is over half a perfect crystal's. Glassy ones have 0.15 to 0.4 of it, and some lie between.", "The hybrid's gaps of these glasses can miss those of real films by about 2 eV either way. Silica's is 9.9 eV against a measured 8.9 (Afanas'ev and Stesmans, 2000), and MgO's barriers on GaN are 2.3 eV for holes and 0.1 for electrons, against a measured 1.2 and 2.8 (Supardan and colleagues, 2019)."], "quench_ps": 13.8, "partly_crystallised": false, "strongest_bragg_peak_of_the_cations": 0.464, "barriers_ev": {"electrons": null, "holes": null}, "r2scan_gap_at_one_k_point_ev": 0.205, "largest_force_left_ev_angstrom": 0.128, "structure_from_learned_potential": {"lattice_angstrom": [[9.228, 5.328, 0.0], [-9.228, 5.328, 0.0], [0.0, 0.0, 56.28]], "sites_fractional": [["Si", 0.9947, 0.5016, 0.4877], ["Si", 0.1778, 0.8376, 0.4877], ["Si", 0.9964, 0.9899, 0.4878], ["Si", 0.1679, 0.3367, 0.4883], ["Si", 0.3333, 0.6657, 0.4797], ["Si", 0.329, 0.1734, 0.4887], ["Si", 0.511, 0.5082, 0.4879], ["Si", 0.6673, 0.8393, 0.4877], ["Si", 0.5015, 0.0032, 0.4881], ["Si", 0.6595, 0.3244, 0.4878], ["Si", 0.8345, 0.6653, 0.4877], ["Si", 0.845, 0.1722, 0.4878], ["C", 0.1659, 0.6661, 0.4754], ["C", 0.3377, 0.008, 0.4764], ["C", 0.1615, 0.1663, 0.4765], ["C", 0.3377, 0.5001, 0.4759], ["C", 0.4988, 0.8354, 0.4754], ["C", 0.4985, 0.3355, 0.4762], ["C", 0.6719, 0.674, 0.4758], ["C", 0.8352, 0.0008, 0.4759], ["C", 0.6707, 0.1642, 0.4762], ["C", 0.8276, 0.4959, 0.4759], ["C", 0.0052, 0.8292, 0.4759], ["C", 0.0051, 0.3404, 0.4758], ["Si", 0.1653, 0.6664, 0.4416], ["Si", 0.3341, 0.0025, 0.4428], ["Si", 0.1652, 0.1662, 0.4429], ["Si", 0.334, 0.4987, 0.4418], ["Si", 0.5008, 0.8348, 0.4416], ["Si", 0.4999, 0.3336, 0.4428], ["Si", 0.6683, 0.6681, 0.4426], ["Si", 0.834, 0.0001, 0.4426], ["Si", 0.6674, 0.1664, 0.4428], ["Si", 0.8316, 0.4987, 0.4426], ["Si", 0.0009, 0.8327, 0.4426], ["Si", 0.0004, 0.3341, 0.4426], ["C", 0.1667, 0.5, 0.4311], ["C", 0.3333, 0.8333, 0.4311], ["C", 0.1667, 1.0, 0.4311], ["C", 0.3333, 0.3333, 0.4311], ["C", 0.5, 0.6667, 0.4311], ["C", 0.5, 0.1667, 0.4311], ["C", 0.6667, 0.5, 0.4311], ["C", 0.8333, 0.8333, 0.4311], ["C", 0.6667, 1.0, 0.4311], ["C", 0.8333, 0.3333, 0.4311], ["C", 0.0, 0.6667, 0.4311], ["C", 0.0, 0.1667, 0.4311], ["Si", 0.1667, 0.5, 0.3974], ["Si", 0.3333, 0.8333, 0.3974], ["Si", 0.1667, 1.0, 0.3974], ["Si", 0.3333, 0.3333, 0.3974], ["Si", 0.5, 0.6667, 0.3974], ["Si", 0.5, 0.1667, 0.3974], ["Si", 0.6667, 0.5, 0.3974], ["Si", 0.8333, 0.8333, 0.3974], ["Si", 0.6667, 1.0, 0.3974], ["Si", 0.8333, 0.3333, 0.3974], ["Si", 0.0, 0.6667, 0.3974], ["Si", 0.0, 0.1667, 0.3974], ["C", 0.1667, 0.6667, 0.3862], ["C", 0.3333, 0.0, 0.3862], ["C", 0.1667, 0.1667, 0.3862], ["C", 0.3333, 0.5, 0.3862], ["C", 0.5, 0.8333, 0.3862], ["C", 0.5, 0.3333, 0.3862], ["C", 0.6667, 0.6667, 0.3862], ["C", 0.8333, 0.0, 0.3862], ["C", 0.6667, 0.1667, 0.3862], ["C", 0.8333, 0.5, 0.3862], ["C", 0.0, 0.8333, 0.3862], ["C", 0.0, 0.3333, 0.3862], ["Si", 0.1667, 0.6667, 0.3527], ["Si", 0.3333, 0.0, 0.3527], ["Si", 0.1667, 0.1667, 0.3527], ["Si", 0.3333, 0.5, 0.3527], ["Si", 0.5, 0.8333, 0.3527], ["Si", 0.5, 0.3333, 0.3527], ["Si", 0.6667, 0.6667, 0.3527], ["Si", 0.8333, 0.0, 0.3527], ["Si", 0.6667, 0.1667, 0.3527], ["Si", 0.8333, 0.5, 0.3527], ["Si", 0.0, 0.8333, 0.3527], ["Si", 0.0, 0.3333, 0.3527], ["C", 1.0, 0.5, 0.3416], ["C", 0.1667, 0.8333, 0.3416], ["C", 0.0, 0.0, 0.3416], ["C", 0.1667, 0.3333, 0.3416], ["C", 0.3333, 0.6667, 0.3416], ["C", 0.3333, 0.1667, 0.3416], ["C", 0.5, 0.5, 0.3416], ["C", 0.6667, 0.8333, 0.3416], ["C", 0.5, 1.0, 0.3416], ["C", 0.6667, 0.3333, 0.3416], ["C", 0.8333, 0.6667, 0.3416], ["C", 0.8333, 0.1667, 0.3416], ["Si", 1.0, 0.5, 0.308], ["Si", 0.1667, 0.8333, 0.308], ["Si", 0.0, 0.0, 0.308], ["Si", 0.1667, 0.3333, 0.308], ["Si", 0.3333, 0.6667, 0.308], ["Si", 0.3333, 0.1667, 0.308], ["Si", 0.5, 0.5, 0.308], ["Si", 0.6667, 0.8333, 0.308], ["Si", 0.5, 1.0, 0.308], ["Si", 0.6667, 0.3333, 0.308], ["Si", 0.8333, 0.6667, 0.308], ["Si", 0.8333, 0.1667, 0.308], ["C", 0.1667, 0.6667, 0.2968], ["C", 0.3333, 0.0, 0.2968], ["C", 0.1667, 0.1667, 0.2968], ["C", 0.3333, 0.5, 0.2968], ["C", 0.5, 0.8333, 0.2968], ["C", 0.5, 0.3333, 0.2968], ["C", 0.6667, 0.6667, 0.2968], ["C", 0.8333, 0.0, 0.2968], ["C", 0.6667, 0.1667, 0.2968], ["C", 0.8333, 0.5, 0.2968], ["C", 0.0, 0.8333, 0.2968], ["C", 0.0, 0.3333, 0.2968], ["H", 0.1667, 0.6667, 0.2778], ["H", 0.3333, 0.0, 0.2778], ["H", 0.1667, 0.1667, 0.2778], ["H", 0.3333, 0.5, 0.2778], ["H", 0.5, 0.8333, 0.2778], ["H", 0.5, 0.3333, 0.2778], ["H", 0.6667, 0.6667, 0.2778], ["H", 0.8333, 0.0, 0.2778], ["H", 0.6667, 0.1667, 0.2778], ["H", 0.8333, 0.5, 0.2778], ["H", 0.0, 0.8333, 0.2778], ["H", 0.0, 0.3333, 0.2778], ["Si", 0.0013, 0.4995, 0.0077], ["Si", 0.1606, 0.8281, 0.9988], ["Si", 0.002, 0.9989, 0.9987], ["Si", 0.1697, 0.332, 0.0004], ["Si", 0.3366, 0.6658, 0.9994], ["Si", 0.3331, 0.166, 0.9992], ["Si", 0.5024, 0.5027, 0.9981], ["Si", 0.6673, 0.8353, 0.9977], ["Si", 0.4994, 0.0008, 0.9979], ["Si", 0.6715, 0.3384, 0.9984], ["Si", 0.8334, 0.6738, 0.0006], ["Si", 0.8315, 0.1653, 0.9986], ["C", 0.1693, 0.6665, 0.0115], ["C", 0.3312, 0.9967, 0.0101], ["C", 0.1675, 0.166, 0.0114], ["C", 0.3353, 0.5001, 0.0111], ["C", 0.5005, 0.8353, 0.0102], ["C", 0.5028, 0.3352, 0.0101], ["C", 0.6648, 0.6685, 0.011], ["C", 0.834, 0.0007, 0.0103], ["C", 0.6662, 0.168, 0.0101], ["C", 0.8356, 0.5038, 0.0116], ["C", 0.0013, 0.8346, 0.0117], ["C", 0.9996, 0.331, 0.0114], ["Si", 0.1684, 0.6681, 0.0454], ["Si", 0.333, 0.9996, 0.0439], ["Si", 0.1671, 0.1662, 0.0445], ["Si", 0.3348, 0.5002, 0.0444], ["Si", 0.5009, 0.8341, 0.0439], ["Si", 0.5003, 0.3335, 0.0439], ["Si", 0.6658, 0.6675, 0.0443], ["Si", 0.8328, 0.9994, 0.0439], ["Si", 0.6655, 0.166, 0.0439], ["Si", 0.8325, 0.5005, 0.0455], ["Si", 0.0005, 0.8346, 0.0446], ["Si", 0.9997, 0.3314, 0.0454], ["C", 0.1667, 0.5, 0.0558], ["C", 0.3333, 0.8333, 0.0558], ["C", 0.1667, 1.0, 0.0558], ["C", 0.3333, 0.3333, 0.0558], ["C", 0.5, 0.6667, 0.0558], ["C", 0.5, 0.1667, 0.0558], ["C", 0.6667, 0.5, 0.0558], ["C", 0.8333, 0.8333, 0.0558], ["C", 0.6667, 1.0, 0.0558], ["C", 0.8333, 0.3333, 0.0558], ["C", 0.0, 0.6667, 0.0558], ["C", 0.0, 0.1667, 0.0558], ["Si", 0.1667, 0.5, 0.0895], ["Si", 0.3333, 0.8333, 0.0895], ["Si", 0.1667, 1.0, 0.0895], ["Si", 0.3333, 0.3333, 0.0895], ["Si", 0.5, 0.6667, 0.0895], ["Si", 0.5, 0.1667, 0.0895], ["Si", 0.6667, 0.5, 0.0895], ["Si", 0.8333, 0.8333, 0.0895], ["Si", 0.6667, 1.0, 0.0895], ["Si", 0.8333, 0.3333, 0.0895], ["Si", 0.0, 0.6667, 0.0895], ["Si", 0.0, 0.1667, 0.0895], ["C", 0.1667, 0.6667, 0.1007], ["C", 0.3333, 0.0, 0.1007], ["C", 0.1667, 0.1667, 0.1007], ["C", 0.3333, 0.5, 0.1007], ["C", 0.5, 0.8333, 0.1007], ["C", 0.5, 0.3333, 0.1007], ["C", 0.6667, 0.6667, 0.1007], ["C", 0.8333, 0.0, 0.1007], ["C", 0.6667, 0.1667, 0.1007], ["C", 0.8333, 0.5, 0.1007], ["C", 0.0, 0.8333, 0.1007], ["C", 0.0, 0.3333, 0.1007], ["Si", 0.1667, 0.6667, 0.1342], ["Si", 0.3333, 0.0, 0.1342], ["Si", 0.1667, 0.1667, 0.1342], ["Si", 0.3333, 0.5, 0.1342], ["Si", 0.5, 0.8333, 0.1342], ["Si", 0.5, 0.3333, 0.1342], ["Si", 0.6667, 0.6667, 0.1342], ["Si", 0.8333, 0.0, 0.1342], ["Si", 0.6667, 0.1667, 0.1342], ["Si", 0.8333, 0.5, 0.1342], ["Si", 0.0, 0.8333, 0.1342], ["Si", 0.0, 0.3333, 0.1342], ["C", 1.0, 0.5, 0.1453], ["C", 0.1667, 0.8333, 0.1453], ["C", 0.0, 0.0, 0.1453], ["C", 0.1667, 0.3333, 0.1453], ["C", 0.3333, 0.6667, 0.1453], ["C", 0.3333, 0.1667, 0.1453], ["C", 0.5, 0.5, 0.1453], ["C", 0.6667, 0.8333, 0.1453], ["C", 0.5, 1.0, 0.1453], ["C", 0.6667, 0.3333, 0.1453], ["C", 0.8333, 0.6667, 0.1453], ["C", 0.8333, 0.1667, 0.1453], ["Si", 1.0, 0.5, 0.179], ["Si", 0.1667, 0.8333, 0.179], ["Si", 0.0, 0.0, 0.179], ["Si", 0.1667, 0.3333, 0.179], ["Si", 0.3333, 0.6667, 0.179], ["Si", 0.3333, 0.1667, 0.179], ["Si", 0.5, 0.5, 0.179], ["Si", 0.6667, 0.8333, 0.179], ["Si", 0.5, 1.0, 0.179], ["Si", 0.6667, 0.3333, 0.179], ["Si", 0.8333, 0.6667, 0.179], ["Si", 0.8333, 0.1667, 0.179], ["C", 0.1667, 0.6667, 0.1902], ["C", 0.3333, 0.0, 0.1902], ["C", 0.1667, 0.1667, 0.1902], ["C", 0.3333, 0.5, 0.1902], ["C", 0.5, 0.8333, 0.1902], ["C", 0.5, 0.3333, 0.1902], ["C", 0.6667, 0.6667, 0.1902], ["C", 0.8333, 0.0, 0.1902], ["C", 0.6667, 0.1667, 0.1902], ["C", 0.8333, 0.5, 0.1902], ["C", 0.0, 0.8333, 0.1902], ["C", 0.0, 0.3333, 0.1902], ["H", 0.1667, 0.6667, 0.2092], ["H", 0.3333, 0.0, 0.2092], ["H", 0.1667, 0.1667, 0.2092], ["H", 0.3333, 0.5, 0.2092], ["H", 0.5, 0.8333, 0.2092], ["H", 0.5, 0.3333, 0.2092], ["H", 0.6667, 0.6667, 0.2092], ["H", 0.8333, 0.0, 0.2092], ["H", 0.6667, 0.1667, 0.2092], ["H", 0.8333, 0.5, 0.2092], ["H", 0.0, 0.8333, 0.2092], ["H", 0.0, 0.3333, 0.2092], ["Mg", 0.7258, 0.3154, 0.7853], ["O", 0.2921, 0.1418, 0.7384], ["O", 0.5157, 0.0125, 0.5709], ["Ca", 0.498, 0.1564, 0.728], ["Ca", 0.0618, 0.398, 0.6838], ["Ca", 0.171, 0.2652, 0.7451], ["O", 0.1688, 0.6573, 0.5635], ["O", 0.8328, 0.3141, 0.5644], ["Ca", 0.6531, 0.1192, 0.8366], ["O", 0.9898, 0.5189, 0.5161], ["O", 0.5429, 0.5229, 0.8711], ["O", 0.9744, 0.2269, 0.6574], ["Ca", 0.1503, 0.644, 0.6353], ["Ca", 0.8147, 0.01, 0.6387], ["O", 0.254, 0.6432, 0.6796], ["O", 0.2247, 0.2939, 0.7823], ["O", 0.6325, 0.292, 0.5159], ["Ca", 0.8447, 0.3377, 0.636], ["Ca", 0.8956, 0.3024, 0.8699], ["O", 0.3305, 0.1623, 0.9706], ["O", 0.0637, 0.7613, 0.6132], ["Ca", 0.9986, 0.1514, 0.9483], ["O", 0.6641, 0.2857, 0.8661], ["O", 0.3301, 0.6599, 0.9708], ["Ca", 0.0361, 0.7787, 0.5401], ["O", 0.5818, 0.914, 0.6542], ["O", 0.3957, 0.9236, 0.7163], ["Ca", 0.9349, 0.5778, 0.953], ["Ca", 0.5711, 0.3837, 0.8431], ["Ca", 0.1403, 0.9548, 0.6375], ["O", 0.8298, 0.6575, 0.5165], ["Mg", 0.2304, 0.4907, 0.9511], ["O", 0.982, 0.9543, 0.5158], ["Ca", 0.6846, 0.2027, 0.9454], ["O", 0.0469, 0.0822, 0.6162], ["O", 0.8398, 0.1773, 0.97], ["Ca", 0.3784, 0.4048, 0.5434], ["Ca", 0.3696, 0.7669, 0.537], ["Ca", 0.2988, 0.9777, 0.948], ["O", 0.3743, 0.7612, 0.6134], ["O", 0.4804, 0.6619, 0.5619], ["O", 0.0078, 0.9973, 0.9704], ["Ca", 0.1382, 0.6831, 0.9052], ["Ca", 0.9476, 0.5487, 0.5891], ["Ca", 0.6254, 0.7736, 0.8808], ["O", 0.9652, 0.5115, 0.664], ["O", 0.1444, 0.799, 0.9706], ["O", 0.3408, 0.0596, 0.6174], ["O", 0.3563, 0.8834, 0.9162], ["Ca", 0.4031, 0.3249, 0.9437], ["O", 0.5275, 0.5289, 0.5162], ["O", 0.8356, 0.2231, 0.9115], ["Mg", 0.0391, 0.3741, 0.9141], ["Ca", 0.4021, 0.8845, 0.6773], ["Ca", 0.6106, 0.8663, 0.586], ["O", 0.5239, 0.6777, 0.9157], ["O", 0.829, 0.6538, 0.5683], ["Ca", 0.3388, 0.4895, 0.8939], ["O", 0.5271, 0.2448, 0.9204], ["O", 0.703, 0.3655, 0.9703], ["O", 0.1626, 0.3294, 0.9719], ["O", 0.4997, 0.991, 0.517], ["Ca", 0.0419, 0.3174, 0.8019], ["Ca", 0.4089, 0.2452, 0.7777], ["O", 0.1769, 0.8807, 0.6751], ["Ca", 0.04, 0.3994, 0.5412], ["Ca", 0.2633, 0.8709, 0.5876], ["Ca", 0.6178, 0.5194, 0.5967], ["Ca", 0.7027, 0.731, 0.5405], ["O", 0.5749, 0.2642, 0.8096], ["O", 0.0611, 0.439, 0.6133], ["O", 0.3135, 0.1848, 0.5174], ["O", 0.0679, 0.675, 0.7195], ["O", 0.1846, 0.3563, 0.5171], ["Ca", 0.2743, 0.6652, 0.7192], ["Ca", 0.5039, 0.6873, 0.6358], ["Ca", 0.0804, 0.1163, 0.542], ["O", 0.6612, 0.8335, 0.9689], ["O", 0.0976, 0.5356, 0.9351], ["O", 0.831, 0.6751, 0.9724], ["Ca", 0.947, 0.461, 0.7412], ["O", 0.6499, 0.8534, 0.5159], ["O", 0.6227, 0.2956, 0.7565], ["O", 0.7071, 0.782, 0.6144], ["O", 0.8534, 0.6155, 0.9183], ["O", 0.1681, 0.3135, 0.5689], ["O", 0.4994, 0.0041, 0.9685], ["O", 0.6113, 0.9625, 0.8667], ["O", 0.5013, 0.5069, 0.9691], ["Ca", 0.4801, 0.8134, 0.9438], ["O", 0.1163, 0.4171, 0.7251], ["O", 0.5095, 0.3166, 0.5684], ["O", 0.8303, 0.9829, 0.566], ["O", 0.1681, 0.9926, 0.5657], ["O", 0.2099, 0.832, 0.5156], ["Ca", 0.155, 0.3089, 0.631], ["Mg", 0.0686, 0.6754, 0.684], ["Ca", 0.9272, 0.8669, 0.5915], ["Ca", 0.9366, 0.2002, 0.5879], ["Ca", 0.7057, 0.0654, 0.5402], ["Ca", 0.427, 0.1153, 0.5415], ["O", 0.732, 0.402, 0.6084], ["Ca", 0.6935, 0.6803, 0.945], ["Ca", 0.5098, 0.0026, 0.6239], ["O", 0.3864, 0.4592, 0.6164], ["Mg", 0.6531, 0.2367, 0.5852], ["Ca", 0.5479, 0.0766, 0.8943], ["O", 0.1166, 0.4825, 0.8847], ["O", 0.8869, 0.2384, 0.8318], ["O", 0.8789, 0.1893, 0.5161], ["Ca", 0.672, 0.4391, 0.8977], ["Ca", 0.7582, 0.4567, 0.5408], ["O", 0.2093, 0.3458, 0.9245], ["Ca", 0.1843, 0.9226, 0.7158], ["Ca", 0.2809, 0.5492, 0.5877], ["O", 0.7384, 0.1215, 0.6119], ["Ca", 0.2902, 0.1951, 0.5919], ["O", 0.9244, 0.3803, 0.7774]]}, "structure_after_r2scan": {"lattice_angstrom": [[9.228, 5.328, 0.0], [-9.228, 5.328, 0.0], [0.0, 0.0, 56.28]], "sites_fractional": [["Si", 0.994, 0.5001, 0.4875], ["Si", 0.1747, 0.836, 0.4875], ["Si", 0.9947, 0.9893, 0.4876], ["Si", 0.1666, 0.3353, 0.488], ["Si", 0.3324, 0.6642, 0.4792], ["Si", 0.3274, 0.1711, 0.4886], ["Si", 0.5087, 0.5061, 0.4876], ["Si", 0.6665, 0.8373, 0.4873], ["Si", 0.499, 0.0005, 0.488], ["Si", 0.6577, 0.3232, 0.4877], ["Si", 0.8326, 0.6645, 0.4874], ["Si", 0.8425, 0.1705, 0.4877], ["C", 0.1649, 0.6651, 0.4755], ["C", 0.3356, 0.006, 0.4766], ["C", 0.1606, 0.1649, 0.4767], ["C", 0.3362, 0.4986, 0.4759], ["C", 0.498, 0.834, 0.4754], ["C", 0.4969, 0.3337, 0.4763], ["C", 0.6699, 0.672, 0.4758], ["C", 0.834, 0.0001, 0.4759], ["C", 0.6688, 0.1629, 0.4765], ["C", 0.8265, 0.4948, 0.4762], ["C", 0.0031, 0.8286, 0.4759], ["C", 0.0035, 0.3386, 0.476], ["Si", 0.1652, 0.6662, 0.4415], ["Si", 0.3339, 0.0023, 0.4428], ["Si", 0.1648, 0.1658, 0.4429], ["Si", 0.3337, 0.4986, 0.4416], ["Si", 0.5005, 0.8345, 0.4414], ["Si", 0.4997, 0.3333, 0.4428], ["Si", 0.6681, 0.6678, 0.4425], ["Si", 0.8339, 1.0, 0.4426], ["Si", 0.6671, 0.1661, 0.4428], ["Si", 0.8313, 0.4982, 0.4427], ["Si", 0.0007, 0.8327, 0.4426], ["Si", 0.0, 0.3336, 0.4425], ["C", 0.1667, 0.5, 0.4311], ["C", 0.3333, 0.8333, 0.4311], ["C", 0.1667, 1.0, 0.4311], ["C", 0.3333, 0.3333, 0.4311], ["C", 0.5, 0.6667, 0.4311], ["C", 0.5, 0.1667, 0.4311], ["C", 0.6667, 0.5, 0.4311], ["C", 0.8333, 0.8333, 0.4311], ["C", 0.6667, 1.0, 0.4311], ["C", 0.8333, 0.3333, 0.4311], ["C", 0.0, 0.6667, 0.4311], ["C", 0.0, 0.1667, 0.4311], ["Si", 0.1667, 0.5, 0.3974], ["Si", 0.3333, 0.8333, 0.3974], ["Si", 0.1667, 1.0, 0.3974], ["Si", 0.3333, 0.3333, 0.3974], ["Si", 0.5, 0.6667, 0.3974], ["Si", 0.5, 0.1667, 0.3974], ["Si", 0.6667, 0.5, 0.3974], ["Si", 0.8333, 0.8333, 0.3974], ["Si", 0.6667, 1.0, 0.3974], ["Si", 0.8333, 0.3333, 0.3974], ["Si", 0.0, 0.6667, 0.3974], ["Si", 0.0, 0.1667, 0.3974], ["C", 0.1667, 0.6667, 0.3862], ["C", 0.3333, 0.0, 0.3862], ["C", 0.1667, 0.1667, 0.3862], ["C", 0.3333, 0.5, 0.3862], ["C", 0.5, 0.8333, 0.3862], ["C", 0.5, 0.3333, 0.3862], ["C", 0.6667, 0.6667, 0.3862], ["C", 0.8333, 0.0, 0.3862], ["C", 0.6667, 0.1667, 0.3862], ["C", 0.8333, 0.5, 0.3862], ["C", 0.0, 0.8333, 0.3862], ["C", 0.0, 0.3333, 0.3862], ["Si", 0.1667, 0.6667, 0.3527], ["Si", 0.3333, 0.0, 0.3527], ["Si", 0.1667, 0.1667, 0.3527], ["Si", 0.3333, 0.5, 0.3527], ["Si", 0.5, 0.8333, 0.3527], ["Si", 0.5, 0.3333, 0.3527], ["Si", 0.6667, 0.6667, 0.3527], ["Si", 0.8333, 0.0, 0.3527], ["Si", 0.6667, 0.1667, 0.3527], ["Si", 0.8333, 0.5, 0.3527], ["Si", 0.0, 0.8333, 0.3527], ["Si", 0.0, 0.3333, 0.3527], ["C", 1.0, 0.5, 0.3416], ["C", 0.1667, 0.8333, 0.3416], ["C", 0.0, 0.0, 0.3416], ["C", 0.1667, 0.3333, 0.3416], ["C", 0.3333, 0.6667, 0.3416], ["C", 0.3333, 0.1667, 0.3416], ["C", 0.5, 0.5, 0.3416], ["C", 0.6667, 0.8333, 0.3416], ["C", 0.5, 1.0, 0.3416], ["C", 0.6667, 0.3333, 0.3416], ["C", 0.8333, 0.6667, 0.3416], ["C", 0.8333, 0.1667, 0.3416], ["Si", 1.0, 0.5, 0.308], ["Si", 0.1667, 0.8333, 0.308], ["Si", 0.0, 0.0, 0.308], ["Si", 0.1667, 0.3333, 0.308], ["Si", 0.3333, 0.6667, 0.308], ["Si", 0.3333, 0.1667, 0.308], ["Si", 0.5, 0.5, 0.308], ["Si", 0.6667, 0.8333, 0.308], ["Si", 0.5, 1.0, 0.308], ["Si", 0.6667, 0.3333, 0.308], ["Si", 0.8333, 0.6667, 0.308], ["Si", 0.8333, 0.1667, 0.308], ["C", 0.1667, 0.6667, 0.2968], ["C", 0.3333, 0.0, 0.2968], ["C", 0.1667, 0.1667, 0.2968], ["C", 0.3333, 0.5, 0.2968], ["C", 0.5, 0.8333, 0.2968], ["C", 0.5, 0.3333, 0.2968], ["C", 0.6667, 0.6667, 0.2968], ["C", 0.8333, 0.0, 0.2968], ["C", 0.6667, 0.1667, 0.2968], ["C", 0.8333, 0.5, 0.2968], ["C", 0.0, 0.8333, 0.2968], ["C", 0.0, 0.3333, 0.2968], ["H", 0.1667, 0.6667, 0.2778], ["H", 0.3333, 0.0, 0.2778], ["H", 0.1667, 0.1667, 0.2778], ["H", 0.3333, 0.5, 0.2778], ["H", 0.5, 0.8333, 0.2778], ["H", 0.5, 0.3333, 0.2778], ["H", 0.6667, 0.6667, 0.2778], ["H", 0.8333, 0.0, 0.2778], ["H", 0.6667, 0.1667, 0.2778], ["H", 0.8333, 0.5, 0.2778], ["H", 0.0, 0.8333, 0.2778], ["H", 0.0, 0.3333, 0.2778], ["Si", 0.9995, 0.4975, 0.0079], ["Si", 0.1637, 0.831, 0.9993], ["Si", 0.9946, 0.9934, 0.9982], ["Si", 0.1675, 0.3334, 0.0005], ["Si", 0.3356, 0.6664, 0.0008], ["Si", 0.3305, 0.1668, 0.9988], ["Si", 0.5012, 0.5048, 0.9989], ["Si", 0.6642, 0.8378, 0.9991], ["Si", 0.4981, 0.9995, 0.9984], ["Si", 0.6642, 0.3323, 0.9992], ["Si", 0.8371, 0.6653, 0.9991], ["Si", 0.8336, 0.1665, 0.9997], ["C", 0.1668, 0.6663, 0.0116], ["C", 0.3317, 0.9994, 0.0101], ["C", 0.1631, 0.1635, 0.0103], ["C", 0.3342, 0.4996, 0.0116], ["C", 0.4987, 0.8354, 0.0113], ["C", 0.4989, 0.335, 0.0102], ["C", 0.6695, 0.6695, 0.0099], ["C", 0.8328, 0.0002, 0.0108], ["C", 0.6653, 0.166, 0.0103], ["C", 0.8314, 0.4975, 0.0115], ["C", 0.9996, 0.8316, 0.0109], ["C", 0.9999, 0.3312, 0.0121], ["Si", 0.1674, 0.6675, 0.0456], ["Si", 0.333, 0.0002, 0.044], ["Si", 0.1662, 0.1655, 0.0441], ["Si", 0.3344, 0.4996, 0.0447], ["Si", 0.5005, 0.8343, 0.0445], ["Si", 0.4992, 0.3333, 0.0441], ["Si", 0.6674, 0.6678, 0.0439], ["Si", 0.8329, 0.9996, 0.0442], ["Si", 0.6654, 0.1655, 0.0441], ["Si", 0.832, 0.4995, 0.0455], ["Si", 0.9999, 0.8339, 0.0443], ["Si", 0.9999, 0.3319, 0.0458], ["C", 0.1667, 0.5, 0.0558], ["C", 0.3333, 0.8333, 0.0558], ["C", 0.1667, 1.0, 0.0558], ["C", 0.3333, 0.3333, 0.0558], ["C", 0.5, 0.6667, 0.0558], ["C", 0.5, 0.1667, 0.0558], ["C", 0.6667, 0.5, 0.0558], ["C", 0.8333, 0.8333, 0.0558], ["C", 0.6667, 1.0, 0.0558], ["C", 0.8333, 0.3333, 0.0558], ["C", 0.0, 0.6667, 0.0558], ["C", 0.0, 0.1667, 0.0558], ["Si", 0.1667, 0.5, 0.0895], ["Si", 0.3333, 0.8333, 0.0895], ["Si", 0.1667, 1.0, 0.0895], ["Si", 0.3333, 0.3333, 0.0895], ["Si", 0.5, 0.6667, 0.0895], ["Si", 0.5, 0.1667, 0.0895], ["Si", 0.6667, 0.5, 0.0895], ["Si", 0.8333, 0.8333, 0.0895], ["Si", 0.6667, 1.0, 0.0895], ["Si", 0.8333, 0.3333, 0.0895], ["Si", 0.0, 0.6667, 0.0895], ["Si", 0.0, 0.1667, 0.0895], ["C", 0.1667, 0.6667, 0.1007], ["C", 0.3333, 0.0, 0.1007], ["C", 0.1667, 0.1667, 0.1007], ["C", 0.3333, 0.5, 0.1007], ["C", 0.5, 0.8333, 0.1007], ["C", 0.5, 0.3333, 0.1007], ["C", 0.6667, 0.6667, 0.1007], ["C", 0.8333, 0.0, 0.1007], ["C", 0.6667, 0.1667, 0.1007], ["C", 0.8333, 0.5, 0.1007], ["C", 0.0, 0.8333, 0.1007], ["C", 0.0, 0.3333, 0.1007], ["Si", 0.1667, 0.6667, 0.1342], ["Si", 0.3333, 0.0, 0.1342], ["Si", 0.1667, 0.1667, 0.1342], ["Si", 0.3333, 0.5, 0.1342], ["Si", 0.5, 0.8333, 0.1342], ["Si", 0.5, 0.3333, 0.1342], ["Si", 0.6667, 0.6667, 0.1342], ["Si", 0.8333, 0.0, 0.1342], ["Si", 0.6667, 0.1667, 0.1342], ["Si", 0.8333, 0.5, 0.1342], ["Si", 0.0, 0.8333, 0.1342], ["Si", 0.0, 0.3333, 0.1342], ["C", 1.0, 0.5, 0.1453], ["C", 0.1667, 0.8333, 0.1453], ["C", 0.0, 0.0, 0.1453], ["C", 0.1667, 0.3333, 0.1453], ["C", 0.3333, 0.6667, 0.1453], ["C", 0.3333, 0.1667, 0.1453], ["C", 0.5, 0.5, 0.1453], ["C", 0.6667, 0.8333, 0.1453], ["C", 0.5, 1.0, 0.1453], ["C", 0.6667, 0.3333, 0.1453], ["C", 0.8333, 0.6667, 0.1453], ["C", 0.8333, 0.1667, 0.1453], ["Si", 1.0, 0.5, 0.179], ["Si", 0.1667, 0.8333, 0.179], ["Si", 0.0, 0.0, 0.179], ["Si", 0.1667, 0.3333, 0.179], ["Si", 0.3333, 0.6667, 0.179], ["Si", 0.3333, 0.1667, 0.179], ["Si", 0.5, 0.5, 0.179], ["Si", 0.6667, 0.8333, 0.179], ["Si", 0.5, 1.0, 0.179], ["Si", 0.6667, 0.3333, 0.179], ["Si", 0.8333, 0.6667, 0.179], ["Si", 0.8333, 0.1667, 0.179], ["C", 0.1667, 0.6667, 0.1902], ["C", 0.3333, 0.0, 0.1902], ["C", 0.1667, 0.1667, 0.1902], ["C", 0.3333, 0.5, 0.1902], ["C", 0.5, 0.8333, 0.1902], ["C", 0.5, 0.3333, 0.1902], ["C", 0.6667, 0.6667, 0.1902], ["C", 0.8333, 0.0, 0.1902], ["C", 0.6667, 0.1667, 0.1902], ["C", 0.8333, 0.5, 0.1902], ["C", 0.0, 0.8333, 0.1902], ["C", 0.0, 0.3333, 0.1902], ["H", 0.1667, 0.6667, 0.2092], ["H", 0.3333, 0.0, 0.2092], ["H", 0.1667, 0.1667, 0.2092], ["H", 0.3333, 0.5, 0.2092], ["H", 0.5, 0.8333, 0.2092], ["H", 0.5, 0.3333, 0.2092], ["H", 0.6667, 0.6667, 0.2092], ["H", 0.8333, 0.0, 0.2092], ["H", 0.6667, 0.1667, 0.2092], ["H", 0.8333, 0.5, 0.2092], ["H", 0.0, 0.8333, 0.2092], ["H", 0.0, 0.3333, 0.2092], ["Mg", 0.7347, 0.3378, 0.7863], ["O", 0.2935, 0.1459, 0.741], ["O", 0.5094, 0.0137, 0.5723], ["Ca", 0.4934, 0.1475, 0.7311], ["Ca", 0.047, 0.3898, 0.6853], ["Ca", 0.1696, 0.2688, 0.7462], ["O", 0.1604, 0.6552, 0.5647], ["O", 0.8272, 0.3119, 0.565], ["Ca", 0.7066, 0.1424, 0.8398], ["O", 0.9901, 0.515, 0.5162], ["O", 0.6246, 0.5679, 0.8726], ["O", 0.9659, 0.2207, 0.6589], ["Ca", 0.1388, 0.6394, 0.6353], ["Ca", 0.8034, 0.0031, 0.6393], ["O", 0.2384, 0.6345, 0.6843], ["O", 0.2412, 0.321, 0.7822], ["O", 0.6317, 0.2934, 0.5161], ["Ca", 0.8354, 0.3344, 0.636], ["Ca", 0.9614, 0.3112, 0.8738], ["O", 0.3304, 0.1672, 0.9697], ["O", 0.0534, 0.7554, 0.6141], ["Ca", 0.0115, 0.1625, 0.9488], ["O", 0.7183, 0.31, 0.8661], ["O", 0.3335, 0.6636, 0.9725], ["Ca", 0.0277, 0.7902, 0.5395], ["O", 0.5652, 0.9028, 0.6557], ["O", 0.3816, 0.9157, 0.7195], ["Ca", 0.0171, 0.6059, 0.9506], ["Ca", 0.6275, 0.4189, 0.8452], ["Ca", 0.1283, 0.9482, 0.6382], ["O", 0.8275, 0.6579, 0.5163], ["Mg", 0.3085, 0.4971, 0.9544], ["O", 0.9805, 0.9558, 0.5159], ["Ca", 0.6921, 0.1901, 0.9483], ["O", 0.0341, 0.0743, 0.6173], ["O", 0.8513, 0.1839, 0.9711], ["Ca", 0.3744, 0.4056, 0.5435], ["Ca", 0.3455, 0.7577, 0.5364], ["Ca", 0.3033, 0.985, 0.9479], ["O", 0.3626, 0.7543, 0.614], ["O", 0.4669, 0.6516, 0.562], ["O", 0.9795, 0.9764, 0.9694], ["Ca", 0.193, 0.6934, 0.9012], ["Ca", 0.9387, 0.5444, 0.5888], ["Ca", 0.695, 0.8186, 0.8828], ["O", 0.9523, 0.5049, 0.6659], ["O", 0.1598, 0.8113, 0.9706], ["O", 0.3288, 0.0523, 0.6187], ["O", 0.3852, 0.9144, 0.9152], ["Ca", 0.4863, 0.3426, 0.9468], ["O", 0.5217, 0.525, 0.5161], ["O", 0.9437, 0.2361, 0.913], ["Mg", 0.1404, 0.4005, 0.9146], ["Ca", 0.3912, 0.8716, 0.68], ["Ca", 0.5956, 0.8571, 0.5859], ["O", 0.5946, 0.7296, 0.9169], ["O", 0.8191, 0.6478, 0.5684], ["Ca", 0.4225, 0.5277, 0.8961], ["O", 0.601, 0.2729, 0.9188], ["O", 0.6684, 0.3408, 0.9704], ["O", 0.1601, 0.3392, 0.9719], ["O", 0.4941, 0.9853, 0.517], ["Ca", 0.0696, 0.3488, 0.804], ["Ca", 0.4197, 0.2715, 0.7796], ["O", 0.1682, 0.8753, 0.6774], ["Ca", 0.0291, 0.3844, 0.5405], ["Ca", 0.2532, 0.8682, 0.5878], ["Ca", 0.6087, 0.5119, 0.5963], ["Ca", 0.6885, 0.7181, 0.54], ["O", 0.5884, 0.3042, 0.8093], ["O", 0.0498, 0.4342, 0.6142], ["O", 0.311, 0.18, 0.5176], ["O", 0.0503, 0.6714, 0.722], ["O", 0.1829, 0.354, 0.517], ["Ca", 0.2514, 0.6549, 0.723], ["Ca", 0.4929, 0.6791, 0.6356], ["Ca", 0.0904, 0.1214, 0.5406], ["O", 0.6549, 0.8462, 0.9704], ["O", 0.2052, 0.5783, 0.9321], ["O", 0.847, 0.6481, 0.9706], ["Ca", 0.9244, 0.4536, 0.7433], ["O", 0.6507, 0.8503, 0.5157], ["O", 0.6457, 0.3094, 0.7555], ["O", 0.6951, 0.7781, 0.6149], ["O", 0.9645, 0.6282, 0.9126], ["O", 0.1572, 0.3076, 0.5693], ["O", 0.4975, 0.003, 0.9688], ["O", 0.6518, 0.9855, 0.8681], ["O", 0.4981, 0.5178, 0.9695], ["Ca", 0.4689, 0.8077, 0.944], ["O", 0.0935, 0.4052, 0.7273], ["O", 0.4963, 0.3101, 0.5696], ["O", 0.8144, 0.9729, 0.5669], ["O", 0.1518, 0.9868, 0.5671], ["O", 0.2, 0.828, 0.5158], ["Ca", 0.1417, 0.302, 0.6314], ["Mg", 0.0581, 0.6685, 0.6859], ["Ca", 0.9161, 0.8632, 0.5914], ["Ca", 0.9232, 0.1907, 0.5877], ["Ca", 0.6986, 0.0488, 0.5393], ["Ca", 0.4389, 0.1246, 0.5407], ["O", 0.7229, 0.3967, 0.6089], ["Ca", 0.7385, 0.7381, 0.9501], ["Ca", 0.4992, 0.9959, 0.6244], ["O", 0.3729, 0.4522, 0.6172], ["Mg", 0.6441, 0.2339, 0.5851], ["Ca", 0.5634, 0.0912, 0.8937], ["O", 0.1914, 0.4907, 0.8828], ["O", 0.9365, 0.2476, 0.8345], ["O", 0.8723, 0.186, 0.5163], ["Ca", 0.7506, 0.4714, 0.898], ["Ca", 0.7734, 0.4611, 0.5391], ["O", 0.3077, 0.3778, 0.9255], ["Ca", 0.1736, 0.918, 0.7177], ["Ca", 0.2678, 0.5419, 0.5878], ["O", 0.7317, 0.1177, 0.6138], ["Ca", 0.2792, 0.1888, 0.5923], ["O", 0.9337, 0.4012, 0.781]]}, "definitions": "The barrier for holes is the channel's valence edge less the insulator's, and that for electrons is the insulator's conduction edge less the channel's. By our own rule, the glass's valence edge passes over one filled level for every 20 anions, which in oxides usually puts it 0.2 to 0.7 eV under the highest, and with nitrogen can put it further. Its conduction edge passes over up to as many empty levels that are spread over fewer than ten atoms.", "notes_on_the_results": {"why_null": "Most of this design's stacks have no gap, so charge can cross their interfaces and pin the line-up. The mean barriers are left null, as are those of each stack with no gap."}, "run_times": ["r²SCAN and HSE06 on the channel's crystal (8 atoms): 8 s on 16 vCPUs (Intel Xeon).", "melt, quench and vibrations of the glass with PET-MAD, 6 runs (114 atoms): 2,491 to 3,576 s each on 4 vCPUs (AMD EPYC).", "r²SCAN relaxation of the glass in the DFT code, 6 runs (114 atoms): 143 to 1,750 s each on 16 vCPUs (AMD EPYC, Intel Xeon).", "levels of the glass in the DFT code, once with HSE06 and twice with dielectric-dependent PBE0, 6 runs (114 atoms): 460 to 734 s each on 16 vCPUs (AMD EPYC, Intel Xeon).", "melt and quench of the insulator on the channel with PET-MAD, 10 runs (286 atoms): 1,322 to 2,205 s each on 16 vCPUs (AMD EPYC).", "r²SCAN relaxation of the stack in the DFT code, 10 runs (382 atoms): 250 to 1,157 s each on 16 vCPUs (AMD EPYC, Intel Xeon)."]}